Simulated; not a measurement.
{"formula": "Cu3AsS4", "space_group": "Pmn2_1", "property": "point defect", "of": {"defect": "Mg on Cu's site", "site": ["Cu", "2a", 0, 0.1595, 0]}, "method": {"name": "HSE06 supercell at one k-point, with the atoms held where r²SCAN left them after a search in PBEsol, and corrected for its size", "program": "VASP 6.6.1, with our DFT code for the band gap and the permittivities, and pydefect 0.10.1 for the correction", "known_error": "Twenty donors' levels were 0.13 eV from measured ones on average, but the eight deeper than 0.1 eV were 0.3 off and the worst 1.2."}, "notes": ["Only the nearest neighbours are listed, so longer bonds may be left out.", "The remaining notes are on the crystal's structure and ground state.", "r²SCAN puts Cu's and Ag's filled d levels too high, so such a compound's gap is typically 0.6 to 1.1 eV too narrow, and can close."], "caution": "Some of these results are doubtful; see the notes after them.", "values": {"host_band_gap_eV": 0.94, "stable_charges": [1, 0], "further_charges_may_be_stable": true, "transition_levels": [{"charges": "+1/0", "above_valence_band_eV": null, "below_conduction_band_eV": null}]}, "structure": {"cell": {"a": 7.373, "b": 6.407, "c": 6.127}, "sites": [["Cu", "2a", 0, 0.1595, 0], ["Cu", "4b", 0.2494, 0.3285, 0.5047], ["As", "2a", 0, 0.83, 0.498], ["S", "2a", 0, 0.1575, 0.3719], ["S", "2a", 0, 0.8268, 0.8646], ["S", "4b", 0.2489, 0.6626, 0.3747]], "relaxed_in": "r²SCAN", "starting_structure": "a measured one from the Crystallography Open Database"}, "ground_state": {"method": "r²SCAN", "program": "our DFT code", "energy_above_hull_meV_per_atom": 24, "magnetic_order": "none"}, "notes_on_the_results": {"notes": ["Charges from +1 to −1 were calculated, in a supercell of 64 atoms whose images lie 11.5 Å apart. There, at one mean-value k-point, away from Γ, VASP relaxed nine defect structures with PBEsol, and then, with r²SCAN, the best at each charge that the defect held. A relaxation stops, often at its first step in the second functional, once it is predicted to gain under 4 meV more in the first or 8 meV in the second, and that gain is counted. One that runs out of steps may have up to 50 meV left. The size correction (after Kumagai and Oba) uses a static permittivity of 13.2 to 14.4 by axis, from our DFT code's perturbation theory with r²SCAN. That functional gives this crystal a direct gap of only 0.16 eV, so the permittivity is a rough one, from a coarse k-mesh that avoids the points of high symmetry. Of two sites it is on the one that is lowest at a charge of +1, by 0.07 eV in PBEsol. Its other charges were started only there, and on another site its levels may differ.", "VASP then ran HSE06 on two of the defect's structures and on the perfect cell, with the atoms held. Those are the states that were stable in r²SCAN or might become so, and the hybrid hasn't tested any other charge. The valence-band top is the perfect cell's highest level, moved by r²SCAN's step from its k-point to the true top, and the gap of 0.9 eV is HSE06's by our DFT code.", "As the Fermi level rises through the gap, the defect's charge goes from +1 to 0. (+1/0) isn't settled: at a charge of 0, not every starting structure settled in the search for a distortion that traps its electron. It isn't known whether the defect can turn negative.", "Counting from the valence-band top, the study from r²SCAN's energies, in the same gap, has (+1/0) not settled.", "At a charge of +1, it has 4 S at 2.42 to 2.45 Å, where Cu had 4 S at 2.28 to 2.31 Å.", "In HSE06 some of the charge is in a band at a charge of 0, so that state is left out.", "These further numbers aren't settled. A state at a charge of 0 isn't counted, since some of the charge is in a band. If it is counted, then by HSE06's own states, at +1 and 0, (+1/0) lies 0.16 eV inside the conduction band. The energy of so spread an electron depends on the cell. At its one k-point, the perfect crystal's lowest empty level lies 0.24 eV above the conduction-band bottom, and the electron gains up to 0.11 eV by exchange with itself.", "Another form of this crystal is 2 meV per atom lower, so this one may be unstable to a distortion that this supercell can't hold."]}, "run_times": {"this_property": ["Our DFT code, r²SCAN single point (16 atoms, 36 k-points): 14 s on 4 vCPUs (AMD EPYC).", "Our DFT code, HSE06 single point with band energies, 2 runs (16 atoms, 54 k-points): 2.5 min (bands at 2 k-points) and 2.8 min (bands at 4 k-points) on 16 vCPUs (AMD EPYC).", "Our DFT code, HSE06 single point (16 atoms, 54 k-points): 87 s on 16 vCPUs (AMD EPYC).", "Our DFT code, r²SCAN single point with band energies (16 atoms, 64 k-points, bands at 4 k-points): 14 s on 4 vCPUs (AMD EPYC).", "Our DFT code, r²SCAN DFPT permittivity and Born charges with their ground state (16 atoms, 36 k-points): 4.2 min on 16 vCPUs (AMD EPYC).", "Our DFT code, r²SCAN DFPT Γ-point phonons with their ground state (16 atoms, 36 k-points): 45 min on 16 vCPUs (AMD EPYC).", "pydefect, finite-size charge corrections, 10 runs: 2 to 4 s each on 4 vCPUs, summing to 27 s.", "Its runs, timed or not, include those on the perfect crystal, and the semilocal search for the defect's structures."]}}